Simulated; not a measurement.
{"formula": "BaSnF6", "space_group": "R-3", "property": "surface energy and band edges", "of": {"face": "(1 1 -2 0)", "termination": "F, with F at 0.37 Å, F at 1.12 Å and BaSn at 1.49 Å beneath it as cut"}, "method": {"name": "r²SCAN on a slab, with HSE06 for the band edges that are marked so", "program": "dft", "known_error": "In our tests on ten faces, ionisation energies were on average 0.4 eV off in HSE06 and 0.8 in r²SCAN, and up to 1.1 and 1.7 too low (MgO), and seven faces' affinities 0.3 and 0.4 eV off on average, and up to 0.9 and 1.2; the surface energy is untested."}, "notes": ["The band edges are the crystal's own, and leave out the face's states in the gap.", "The cut breaks 12.7 Ba–F (2.80 Å) bonds per nm², for the two new faces together.", "The slab is bare and stoichiometric. A learned potential (PET-OMat) chose its cut and starting positions, from which r²SCAN relaxed it, with its middle held. A reconstruction may have been missed.", "The values leave out spin–orbit coupling.", "The remaining notes are on the crystal's structure and ground state.", "The gap of a halide in r²SCAN is typically 25 to 35% too narrow, by our tests."], "caution": "Some of these results are doubtful; see the notes after them.", "structure": {"cell": {"a": 7.407, "c": 7.383}, "sites": [["Ba", "3a", 0, 0, 0], ["Sn", "3b", 0, 0, 0.5], ["F", "18f", 0.0669, 0.2346, 0.6657]], "relaxed_in": "r²SCAN", "starting_structure": "a calculated one from the Materials Project", "slab": {"atoms": 40, "thickness_A": 18.5, "surface_cell": {"a": 4.93, "b": 6.52, "gamma": 101.1}}}, "values": {"surface_energy_J_per_m2": 0.29, "ionisation_energy_eV": 9.98, "electron_affinity_eV": 3.59, "ionisation_energy_hse06_eV": 11.13, "electron_affinity_hse06_eV": 3.29, "gap_at_face_eV": 6.11, "filled_surface_states_above_valence_top_eV": 0.27, "tensile_surface_stress_averaged_over_directions_N_per_m": 0.5, "outer_atoms_move_out_from_slab_middle_A": {"F": -0.05}}, "ground_state": {"method": "r²SCAN", "program": "dft", "energy_above_hull_meV_per_atom": 0, "magnetic_order": "none"}, "notes_on_the_results": {"notes": ["The gap is wider than any in our tests, so the band edges may be off by more than in those."]}, "run_times": {"this_property": ["The learned potential PET-OMat, first guess at the structure, which DFT may not use (8 atoms): 15 s on 4 vCPUs (AMD EPYC).", "The learned potential PET-OMat, screening and relaxations of candidate slabs, 3 runs (at most 128 atoms): from 79 s (1 face) to 7.6 min (14 faces) on 16 vCPUs, summing to 11 min.", "r²SCAN relaxation in a fixed cell, 6 runs (cell with vacuum): from 17 s (24 atoms, 12 k-points, 6 steps) to 99 s (96 atoms, 6 k-points, 6 steps) on 16 vCPUs (AMD EPYC), summing to 4.0 min.", "r²SCAN single point, 7 runs (cell with vacuum): from 12 s (24 atoms, 20 k-points) to 49 s (96 atoms, 6 k-points) on 16 vCPUs (AMD EPYC), summing to 3.0 min.", "r²SCAN single point, 5 runs: from 10 s (8 atoms, 108 k-points) to 35 s (32 atoms, 6 k-points, cell with vacuum) on 4 vCPUs (AMD EPYC), summing to 90 s.", "r²SCAN single point with band energies, 3 runs (cell with vacuum): from 41 s (40 atoms, 20 k-points, bands at 29 k-points) to 98 s (96 atoms, 6 k-points, bands at 17 k-points) on 16 vCPUs (AMD EPYC), summing to 3.3 min.", "r²SCAN single point with band energies, 2 runs (8 atoms, bands at 1 k-point): 6 s (81 k-points) and 8 s (54 k-points) on 4 vCPUs (AMD EPYC).", "HSE06 single point (8 atoms, 54 k-points): 12 s on 16 vCPUs (Intel Xeon).", "HSE06 single point, 2 runs (6 k-points, cell with vacuum): 2.6 min (24 atoms) and 7.4 min (32 atoms) on 16 vCPUs.", "HSE06 single point (64 atoms, 4 k-points, cell with vacuum): 28 min on 32 vCPUs (AMD EPYC).", "Together these used 24 vCPU-hours.", "These runs were for 3 cuts of its faces together."]}}